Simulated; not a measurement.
{"formula": "Ti8ON7", "space_group": "Fm-3m", "property": "dilute substitutional solute", "of": {"solute": "Al"}, "method": {"name": "r²SCAN supercell, relaxed in a fixed cell and corrected for its strain", "program": "dft", "known_error": "In pure non-magnetic metals, plain r²SCAN missed 22 measured heats of solution by 0.13 eV on average and up to 0.5, 32 changes of volume by 0.6 Å³ and up to 3.8, with transition metals' the worst, and 18 bindings with a vacancy by 0.07 eV and up to 0.2, and all three heats at saturation were 0.3 to 0.7 eV too high; no compound was checked."}, "notes": ["One atom of Al took the place of one of Ti or N or O in a supercell of 96 atoms that repeats every 10.4 Å, and the atoms were relaxed in the fixed cell. Each of five unlike sites was calculated.", "No site between the atoms was calculated. Each relaxation kept its starting symmetry, so a lower form with less would have been missed. Zero-point motion and the entropy of vibrations are left out.", "An element's sites are numbered in the order in which the structure lists them."], "structure": {"cell": {"a": 8.483}, "sites": [["Ti", "8c", 0.25, 0.25, 0.25], ["Ti", "24e", 0.2612, 0, 0], ["O", "4a", 0, 0, 0], ["N", "4b", 0.5, 0.5, 0.5], ["N", "24d", 0, 0.25, 0.25]], "relaxed_in": "r²SCAN", "starting_structure": "an ordered model of a disordered alloy, made by putting other elements into a structure from the Materials Project or the Crystallography Open Database and relaxing it with the learned potential PET-OMat"}, "values": {"replaces": "Ti", "site": ["Ti", "8c", 0.25, 0.25, 0.25], "heat_of_solution_from_its_element_eV": 0.55, "chemical_potential_of_the_replaced_atom_for_that_heat_from_its_element_eV": -1.0, "heat_of_solution_at_saturation_eV": 1.9, "change_of_volume_Å3_per_solute_atom": -2.3}, "ground_state": {"method": "r²SCAN", "program": "dft", "energy_above_hull_meV_per_atom": 2, "magnetic_order": "none"}, "notes_on_the_results": {"notes": ["Its heat of solution on Ti1 is 0.55 eV, counted from fcc Al (space group Fm-3m). That is for the growth of the host that favours the solute most, with a chemical potential, counted from the element at 0 K, of −1.00 eV for Ti, in equilibrium with solid TiN from the Materials Project and solid Ti₂O₃ from the Materials Project. It would be 0.58 eV on Ti2, 6.21 eV on N2, 6.31 eV on O and 7.28 eV on N1, in the growth that favours each. So those differences aren't site preferences. In a growth in which the host is poorest in Ti, the Al prefers the site of Ti1 to that of N2 by 5.70 eV. In a growth in which the host is poorest in N, the Al prefers the site of Ti1 to that of N2 by 5.62 eV. In a growth in which the host is poorest in O, the Al prefers the site of Ti1 to that of N2 by 5.62 eV. At saturation the heat on Ti1 is 1.90 eV, with chemical potentials, counted from the elements at 0 K, of −1.31 eV for Al and −0.97 eV for Ti, in equilibrium with solid TiN from the Materials Project, solid Al₂O₃ from the Materials Project and solid Ti₆N₅ from Alexandria. That heat depends on how stable solid Ti₆N₅ really is, for which only a predicted structure was used. The higher that is, the less dissolves.", "Relaxing moves the nearest atoms: 6 N by 0.07 Å inwards on average. By the cell's stress and the host's bulk modulus, each atom of Al would shrink the crystal by 2.3 Å³, or 24% of a mean atom's volume. No moment was put on the solute."]}, "run_times": {"this_property": ["Choice of a supercell: 2 s on 16 vCPUs (AMD EPYC).", "r²SCAN single point, 3 runs (16 atoms, 1,080 k-points): 71 to 91 s each on 4 vCPUs (AMD EPYC), summing to 4.1 min.", "r²SCAN single point, 10 runs (96 atoms): from 73 s (3×3×3 k-mesh, spin-polarised) to 6.6 min (180 k-points) on 16 vCPUs (AMD EPYC), summing to 28 min.", "r²SCAN relaxation in a fixed cell, 10 runs (96 atoms, 3×3×3 k-mesh): from 41 s to 1.9 min (both of those: 5 steps) on 16 vCPUs (AMD EPYC), summing to 13 min.", "Together these used 11 vCPU-hours.", "Its runs, timed or not, include those on the perfect crystal, but not any shared ones behind its elements' energies and its competing phases."]}}